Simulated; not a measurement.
{"formula": "InSb", "space_group": "F-43m", "property": "the optical frequencies, with the atoms that move in each", "method": {"name": "lattice dynamics at Γ, starting from the crystal as relaxed in SCAN", "program": "VASP 6.6.1", "run_in": "SCAN", "as_run": ["VASP calculated the vibrations at Γ from displacements in SCAN, for the relaxed crystal."], "in_general": "The harmonic frequencies at the zone centre of the primitive cell are calculated in the ground state's own method and magnetic order, for a metal or an insulator. They leave out the longitudinal shift, anharmonicity and the rest of the zone, so they can't show that a crystal is stable. Against 15 or more crystals' measurements, r²SCAN's and HSE06's highest frequency was typically 2 or 3% off, more if soft. Our DFT code gives the force constants, or VASP the forces on displaced atoms, from which our own scripts take them. The scripts impose the crystal's symmetry and the acoustic sum rule, and find the modes."}, "notes": ["VASP calculated the vibrations at Γ from displacements in SCAN, for the relaxed crystal."], "structure": {"cell": {"a": 6.528}, "sites": [["In", "4a", 0, 0, 0], ["Sb", "4c", 0.25, 0.25, 0.25]], "relaxed_in": "SCAN", "starting_structure": "a measured one from the Crystallography Open Database"}, "values": {"lowest_optical_vibration_at_Γ_in_cm⁻¹": 174, "highest_vibration_at_Γ_without_the_longitudinal_shift_in_cm⁻¹": 174}, "notes_on_the_results": {"notes": ["Optical vibrations at Γ in cm⁻¹: 174 (×3). Its kinetic energy is 51% In and 49% Sb.", "Each element's frequency in cm⁻¹, if one of its atoms moved in every primitive cell, all in step, with the other atoms held, as a root mean square over sites and directions: In 124 and Sb 121. The root mean square of all the frequencies at Γ, with the three acoustic ones as zero, is 123 cm⁻¹."]}, "run_times": {"this_calculation": ["VASP, SCAN forces in one displaced cell for Γ phonons, 4 runs (2 atoms, 14×14×14 k-mesh): 2.0 to 3.0 min each on 16 vCPUs, summing to 9.7 min."]}}